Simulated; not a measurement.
{"formula": "FrIrTeO6", "space_group": "Imma", "property": "Bader charges", "method": {"name": "r²SCAN, with Bader's analysis of the density", "program": "our DFT code", "known_error": "In our tests on over 100 crystals, our DFT code's and VASP's mean charges of an element differed by 0.01 e in the median, and by about 0.3 e at most, in perchlorates, where our DFT code's match a calculation with all the electrons."}, "notes": ["Sites are numbered by element in the order of the structure's list, and are given only where an element's atoms differ by 0.05 e or more.", "A Bader charge is not an oxidation state: in a salt it's usually smaller, and in an alloy it also counts how the atoms share the space.", "Our own script averages the atoms' charges, and gives any maximum of the density on a bond between two like atoms of a non-metal or metalloid to those atoms.", "The values leave out spin–orbit coupling.", "The remaining notes are on the crystal's structure and ground state.", "Nearly all the compounds of Fr from which the hull is built are copies of like elements' compounds, so a missing competing phase is likelier than usual.", "The ground state's band edges weren't searched for again with spin–orbit coupling, so its gap with that may be too wide. The ground state's two gaps alone don't show whether spin–orbit coupling has inverted the bands.", "The magnetic orders were compared without spin–orbit coupling, which is strong on Ir, and can change which is lowest.", "r²SCAN can choose the wrong magnetic order, or give one to a crystal that really has none."], "caution": "The crystal's structure or ground state is in some doubt; see the notes after the results.", "structure": {"cell": {"a": 7.15, "b": 7.293, "c": 10.173}, "sites": [["Fr", "4e", 0, 0.25, 0.6234], ["Ir", "4c", 0.25, 0.25, 0.25], ["Te", "4a", 0, 0, 0], ["O", "4e", 0, 0.25, 0.3149], ["O", "4e", 0, 0.25, 0.9315], ["O", "16j", 0.1964, 0.0505, 0.1244]], "relaxed_in": "r²SCAN", "starting_structure": "a guess, made by putting other elements into another crystal's structure, with its cell estimated from like compounds, by learned potentials and a fit to DFT's volumes"}, "values": {"mean_charges_e": {"Fr": 0.93, "Ir": 2.16, "Te": 3.42, "O": -1.08}, "charges_of_unlike_sites_e": {"O1": -0.88, "O2": -1.24, "O3": -1.1}, "mean_basin_volumes_Å3": {"Fr": 35.4, "Ir": 11.3, "Te": 8.7, "O": 12.9}}, "ground_state": {"method": "r²SCAN", "program": "our DFT code", "energy_above_hull_meV_per_atom": 0, "magnetic_order": "antiferromagnetic"}, "notes_on_the_results": {"notes": ["The remaining notes are on the crystal's structure and ground state.", "Without a U, the gap in r²SCAN of a compound with moments on an open d shell can be several times too narrow.", "By the formula's charges, its Ir has four 5d electrons, and in an octahedron spin–orbit coupling usually leaves such an ion with no moment (J = 0). So the real crystal may well have no moments on Ir, and no order of them. In our tests K₂OsBr₆ and Ba₂YIrO₆ kept their moments even with the coupling, though both are really non-magnetic (Warzanowski et al., doi:10.1103/PhysRevB.108.125120, 2023; and Hammerath et al., arXiv:1707.06027, 2017)."]}, "run_times": {"this_property": ["Our DFT code, r²SCAN single point with Bader charges (36 atoms, 96 k-points, spin-polarised): 88 s on 16 vCPUs (Intel Xeon)."]}}